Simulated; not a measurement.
{"material": "amorphous Mg₂₉Zn₂₉Ga₂₃Hf₁₉ oxide", "nominal_atomic_percent": {"Ga": 9.98, "Hf": 8.24, "Mg": 12.58, "O": 56.62, "Zn": 12.58}, "how_its_cells_were_made": "The learned potential PET-MAD-S 1.6 cooled 6 melts of about 100 atoms (starting temperature 2900 to 4300 K) at 63 to 230 K/ps, with its pressure corrected to DFT's, to 45% of their starting temperature, and then to 300 K in a few ps. VASP, in r²SCAN+rVV10 without spin, then relaxed each glass's atoms and volume at 0 K. Springs kept the hot anions from pairing. So fast a quench leaves more disorder than a real glass has, and the composition may really crystallise or unmix.", "cell": "Number 4 of 6. One cell's values scatter about the glass's.", "atoms_in_the_cell": {"Ga": 10, "Hf": 8, "Mg": 13, "O": 57, "Zn": 13}, "structure": {"method": "A learned potential's quench, last relaxed in r²SCAN+rVV10 by our DFT code.", "cubic_cell_side_angstrom": 10.587, "positions_angstrom": {"Ga": [[3.38, 9.43, 0.06], [0.67, 3.46, 9.59], [10.41, 6.26, 8.14], [3.08, 5.73, 2.61], [6.01, 7.2, 3.45], [9.01, 3.54, 7.42], [8.4, 6.26, 5.89], [6.62, 1.72, 7.52], [2.07, 7.03, 6.02], [1.0, 1.54, 7.06]], "Hf": [[5.09, 5.51, 5.68], [5.82, 1.27, 0.03], [2.29, 8.85, 2.8], [10.37, 1.26, 4.17], [7.15, 10.11, 5.29], [5.13, 10.37, 2.87], [10.35, 8.88, 5.21], [7.86, 4.05, 3.83]], "Mg": [[5.08, 3.22, 2.85], [5.76, 4.3, 8.77], [3.64, 9.58, 6.14], [3.29, 3.9, 10.49], [1.28, 9.23, 8.44], [9.15, 0.12, 7.38], [7.24, 6.69, 8.94], [0.44, 3.86, 1.75], [0.7, 1.02, 0.84], [6.38, 8.44, 0.57], [8.2, 3.84, 0.61], [9.0, 1.21, 9.9], [2.12, 3.64, 4.66]], "O": [[7.01, 5.1, 10.15], [8.81, 10.25, 3.87], [3.52, 9.8, 4.08], [6.02, 5.74, 7.38], [5.56, 9.82, 6.55], [8.7, 6.67, 7.61], [9.64, 7.01, 4.79], [7.81, 1.14, 6.28], [0.79, 2.51, 5.45], [1.89, 2.86, 8.24], [4.11, 4.56, 1.62], [6.76, 3.93, 2.19], [3.37, 4.56, 5.86], [8.73, 2.3, 3.53], [4.87, 2.06, 7.14], [0.29, 7.51, 9.36], [8.58, 9.08, 6.29], [9.89, 1.98, 7.94], [5.92, 3.82, 4.72], [9.22, 4.89, 2.3], [7.08, 0.5, 8.93], [6.24, 8.92, 3.86], [7.58, 2.02, 0.5], [7.35, 3.26, 8.14], [4.71, 1.48, 1.75], [4.44, 10.59, 9.66], [9.53, 0.09, 1.0], [8.13, 7.77, 10.45], [1.19, 5.75, 6.98], [6.03, 0.97, 4.2], [1.41, 4.81, 0.13], [10.0, 4.54, 8.67], [6.58, 10.26, 1.37], [3.81, 7.41, 6.49], [2.37, 0.25, 7.47], [0.68, 9.93, 3.59], [1.54, 4.85, 3.2], [2.77, 8.24, 9.42], [0.83, 2.01, 2.64], [1.62, 7.53, 4.28], [5.7, 7.94, 9.35], [10.22, 7.57, 1.96], [1.95, 10.04, 1.12], [10.55, 0.22, 5.98], [10.22, 10.27, 9.0], [6.97, 6.18, 4.68], [3.5, 2.56, 3.85], [2.41, 7.13, 1.67], [8.76, 4.38, 5.75], [3.84, 5.2, 9.04], [4.87, 2.79, 9.79], [10.07, 2.75, 0.23], [1.06, 8.47, 6.66], [4.39, 6.38, 3.83], [4.29, 8.93, 1.61], [6.61, 6.9, 1.8], [2.2, 2.25, 0.28]], "Zn": [[8.08, 0.92, 2.11], [4.79, 2.18, 5.26], [2.65, 4.57, 7.65], [2.78, 1.95, 2.13], [0.16, 6.29, 3.34], [5.8, 9.58, 8.4], [9.54, 8.86, 10.04], [3.51, 1.54, 8.55], [9.69, 9.31, 2.31], [5.81, 5.28, 1.02], [8.62, 6.64, 1.37], [4.16, 7.06, 8.52], [1.61, 6.76, 10.54]]}}, "density": {"method": "The volume that VASP's r²SCAN+rVV10 gave after the learned potential's quench.", "known_error": "It was 4% from the measured density (root mean square) in 45 oxide glasses and dense films.", "g_per_cm3": 5.88}, "thermal_conductivity": {"method": "Calculated by the harmonic theory of Allen and Feldman, in r²SCAN+rVV10 without spin, by our plane-wave PAW DFT code. That relaxed the cell's atoms again at its volume, to 0.003 eV/Å, and found its force constants by perturbation theory, at 500 eV and Γ. They were interpolated to 4×4×4 wavevectors, with the long-ranged forces of the Born charges. A mode's diffusivity sums its couplings to the others by the heat flux, and we gave that sum's delta function a Gaussian's standard deviation of 1.1 meV, which is four spacings of the lower half of the modes. The modes have Bose–Einstein statistics, and the structure is frozen at every temperature. Anharmonicity, the long free paths of sound waves, any electrons' heat and a film's interfaces are left out.", "known_error": "It usually reads low, and it failed its check on films. For about 55 bulk oxide glasses at room temperature, it gave a median 0.8 of the measured value, and 0.65 to 1.1 for eight in ten. About a quarter of those were measured as diffusivities, which we multiplied by our own heat capacities. For 19 oxide and nitride films the median was 0.8 too, but that range was 0.5 to 1.6, and it predicted the changes between one laboratory's films no better than assuming none. In–Zn and In–Ga–Zn oxides read 0.45 to 0.75, and no oxide of Hf or Zr could be checked. Other temperatures are nearly unchecked, and the cold values can be much lower still, as Si₃N₄'s was at 100 K.", "at_300_k_w_per_m_k": 0.87, "along_x_y_and_z_at_300_k_w_per_m_k": [0.902, 0.801, 0.906], "by_temperature_w_per_m_k": {"100 K": 0.444, "150 K": 0.61, "200 K": 0.729, "250 K": 0.812, "300 K": 0.87, "400 K": 0.942, "500 K": 0.981, "600 K": 1.0}}, "dielectric_response": {"method": "Perturbation theory in r²SCAN+rVV10 by our DFT code, on a shifted 2×2×2 mesh, with the ions' part from the harmonic modes at Γ. One soft mode can dominate that part in a cell.", "known_error": "These weren't themselves checked against measurements. In 356 oxide cells both constants were a median 2% above those of a method in VASP, whose static constant erred by about 25% against measured oxides. That one was 1.6 to 1.8 times too high for five of nine films with much La or Zr, and only 0.4 to 0.6 of the four highest measured constants, those of Nb₂O₅, SrTa₂O₆, LaLuO₃ and a bismuth borate.", "electronic_dielectric_constant": 3.7, "static_dielectric_constant": 15.5, "mean_born_charges_e": {"Ga": 2.88, "Hf": 4.62, "Mg": 2.1, "O": -2.11, "Zn": 2.08}}, "notes_on_the_results": {"remarks": ["1 of the 6 melts showed Bragg peaks at first, and ended amorphous only when cooled again, faster."]}, "run_times": ["r²SCAN+rVV10 relaxation, perturbation theory with a field and Allen–Feldman sums in our DFT code (101 atoms): 588 s on 16 vCPUs (AMD EPYC)."]}